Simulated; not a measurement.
{"formula": "Ta2Ru5AlB2", "space_group": "P4/mbm", "property": "Mössbauer parameters", "of": {"nucleus": "99Ru"}, "method": {"name": "r²SCAN", "program": "dft", "known_error": "In our tests its isomer shifts missed 11 measured ones by 0.06 mm/s on average, of a range of 1.9."}, "notes": ["The parameters are for atoms at rest. Velocities are for the γ ray of 89.4 keV. The coupling is eQVzz, for the excited level's tabulated quadrupole moment Q of +231 mb (Stone, IAEA, INDC(NDS)-0833, 2021). A site's number counts its element's sites in the structure's order.", "The isomer shift is against Ru metal, from the density at the nucleus by a straight line that is fitted to the measured shifts of 11 sites. Four of those are complex ions, which we calculated in salts of our own choice. We haven't compared this nucleus's calculated couplings with measured ones.", "Spin–orbit coupling is left out, which can move the gradients at and beside Ta. In our tests it moved some heavy elements' by next to nothing, and Bi's in Bi₂Se₃ by over half."], "structure": {"cell": {"a": 9.215, "c": 2.99}, "sites": [["Ta", "4g", 0.1771, 0.6771, 0], ["Ru", "2c", 0, 0.5, 0.5], ["Ru", "8j", 0.0697, 0.2147, 0.5], ["Al", "2a", 0, 0, 0], ["B", "4g", 0.3751, 0.8751, 0]], "relaxed_in": "r²SCAN", "starting_structure": "a calculated one from the Alexandria database"}, "values": {"sites": {"Ru1": {"isomer_shift_mm_per_s": -0.08, "quadrupole_coupling_mm_per_s": 0.47, "Vzz_1e21_V_per_m2": 6.1, "asymmetry": 0.46, "Vzz_axis": "along c"}, "Ru2": {"isomer_shift_mm_per_s": -0.22, "quadrupole_coupling_mm_per_s": -0.2, "Vzz_1e21_V_per_m2": -2.55, "asymmetry": 0.68, "Vzz_axis": "at right angles to c"}}, "mean_isomer_shift_mm_per_s": -0.19}, "ground_state": {"method": "r²SCAN", "program": "dft", "energy_above_hull_meV_per_atom": 0, "magnetic_order": "none"}, "notes_on_the_results": {"notes": ["At Ru2, a coarser mesh of k-points changes the quadrupole coupling by 0.03 mm/s.", "By Löwdin's projections, Ru1's d orbitals hold 7.23 electrons, and dxy + dx²−y² − (dxz + dyz)/2 − dz² is +0.07, with z along the axis of Vzz; Ru2's d orbitals hold 7.35 electrons, and dxy + dx²−y² − (dxz + dyz)/2 − dz² is −0.02, with z along the axis of Vzz. These counts move charge from anions to cations, so they compare only between sites with like neighbours, and to about 0.03 electron. A positive imbalance makes Vzz more positive, but uneven p orbitals, which aren't counted, often outweigh it."]}, "run_times": {"this_property": ["r²SCAN single point with electric field gradients, 2 runs (20 atoms): 11 s (352 k-points) and 18 s (700 k-points) on 16 vCPUs (AMD EPYC).", "r²SCAN single point (20 atoms, 352 k-points): 14 s on 16 vCPUs (AMD EPYC).", "Together these used 11 vCPU-minutes."]}}